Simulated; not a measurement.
{"formula": "Sb8Se3", "space_group": "R-3m", "property": "phonon-limited electrical resistivity", "method": {"name": "An attempt at harmonic phonons and their coupling to the electrons by linear response in PBEsol, with spin–orbit coupling", "program": "dft", "known_error": "In our tests on 16 heavy metals it gave 0.6 to 1.3 times the measured resistivities, and typically 0.85 times."}, "notes": ["It's in PBEsol since we don't run r²SCAN's linear response with spin–orbit coupling."], "caution": "Some of these results are doubtful; see the notes after them.", "values": {"resistivity_300K_microohm_cm": null}, "structure": {"cell": {"a": 4.208, "c": 62.908}, "sites": [["Sb", "6c", 0, 0, 0.0906], ["Sb", "6c", 0, 0, 0.179], ["Sb", "6c", 0, 0, 0.3614], ["Sb", "6c", 0, 0, 0.4488], ["Se", "3a", 0, 0, 0], ["Se", "6c", 0, 0, 0.2819]], "relaxed_in": "r²SCAN+rVV10", "starting_structure": "a calculated one from the Alexandria database"}, "ground_state": {"method": "r²SCAN+rVV10", "program": "dft", "energy_above_hull_meV_per_atom": 19, "magnetic_order": "none"}, "notes_on_the_results": {"notes": ["No value is given. On its mesh of k-points, and without spin–orbit coupling, PBEsol gives it a gap of about 0.2 eV, so the linear response wasn't started. The crystal may be a semiconductor, or a semimetal whose small pockets that mesh misses.", "The run wasn't on the structure given, but on the one to which it relaxes again in PBEsol without dispersion forces or spin–orbit coupling.", "The remaining notes are on the crystal's structure and ground state.", "The ground state's bands, in r²SCAN+rVV10, touch or overlap only slightly, and that functional can close a real gap."]}, "run_times": {"this_property": ["PBEsol single point (11 atoms, 49 k-points): 8 s on 4 vCPUs (Intel Xeon).", "PBEsol relaxation (11 atoms, 64 k-points, 9 steps): 31 s on 4 vCPUs (Intel Xeon).", "PBEsol relaxation, 2 runs (11 atoms, 169 k-points): 7 s (2 steps) and 9 s (8 steps) on 16 vCPUs (Intel Xeon).", "Together these used 6.9 vCPU-minutes."]}}